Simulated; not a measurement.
{"material": "amorphous Al₇₇Ge₁₃B₁₀ oxide", "nominal_atomic_percent": {"Al": 30.02, "B": 3.9, "Ge": 5.07, "O": 61.01}, "how_its_cells_were_made": "The learned potential PET-MAD-S 1.6 cooled 6 melts of about 100 atoms (starting temperature 3100 to 3500 K) at 84 to 98 K/ps, with its pressure corrected to DFT's, to 45% of their starting temperature, and then to 300 K in a few ps. VASP, in r²SCAN+rVV10 without spin, then relaxed each glass's atoms and volume at 0 K. Springs kept the hot anions from pairing. So fast a quench leaves more disorder than a real glass has, and the composition may really crystallise or unmix.", "cell": "Number 6 of 6. One cell's values scatter about the glass's.", "atoms_in_the_cell": {"Al": 30, "B": 4, "Ge": 5, "O": 61}, "structure": {"method": "A learned potential's quench, last relaxed in r²SCAN+rVV10 by our DFT code.", "cubic_cell_side_angstrom": 10.38, "positions_angstrom": {"Al": [[0.6, 3.35, 7.29], [8.47, 2.68, 5.3], [7.65, 9.31, 9.39], [6.37, 7.14, 0.41], [2.84, 8.81, 1.0], [0.65, 1.41, 9.6], [1.9, 5.77, 4.68], [7.4, 6.56, 8.0], [6.08, 3.96, 4.41], [6.34, 1.53, 10.2], [6.83, 1.6, 3.1], [2.9, 8.27, 6.32], [5.95, 9.68, 1.76], [3.61, 2.46, 8.65], [0.29, 6.52, 7.44], [3.45, 3.02, 5.86], [9.6, 7.42, 10.26], [9.11, 5.32, 5.61], [4.88, 5.94, 5.61], [5.97, 1.4, 6.26], [0.04, 9.86, 0.94], [5.16, 4.98, 9.67], [4.53, 8.37, 9.05], [8.56, 1.8, 8.12], [1.38, 8.87, 8.52], [10.14, 2.92, 1.32], [10.16, 1.05, 3.59], [6.04, 8.42, 6.55], [2.18, 3.31, 2.91], [0.79, 8.62, 3.95]], "B": [[0.47, 4.7, 9.71], [6.65, 9.55, 4.61], [7.24, 3.88, 9.01], [8.85, 8.3, 5.01]], "Ge": [[1.43, 6.43, 1.66], [3.29, 1.07, 0.83], [6.9, 6.96, 3.54], [1.98, 0.4, 5.63], [7.29, 4.54, 1.73]], "O": [[7.88, 6.88, 9.83], [10.34, 9.82, 2.88], [8.42, 3.44, 8.62], [10.26, 7.76, 8.68], [5.06, 6.79, 9.54], [6.01, 5.4, 0.86], [2.29, 9.17, 4.78], [10.14, 8.41, 5.35], [10.31, 1.86, 8.05], [6.02, 9.0, 10.17], [6.03, 8.2, 4.64], [6.07, 10.09, 5.87], [8.87, 6.1, 7.18], [6.69, 0.94, 1.4], [6.4, 3.39, 2.7], [8.82, 9.07, 0.31], [0.51, 5.8, 5.75], [4.43, 8.56, 7.29], [0.4, 0.94, 5.21], [3.34, 2.34, 2.02], [4.22, 9.88, 1.49], [6.62, 5.0, 8.54], [8.08, 9.39, 4.8], [7.98, 5.94, 2.52], [1.21, 6.95, 3.44], [0.54, 10.04, 9.5], [7.53, 0.71, 9.09], [3.17, 1.49, 5.01], [1.85, 7.45, 7.42], [0.6, 2.45, 2.83], [4.64, 1.31, 9.93], [3.83, 4.07, 9.23], [2.49, 4.07, 4.51], [3.3, 6.69, 5.4], [2.37, 1.67, 9.71], [7.71, 1.76, 6.6], [1.56, 4.75, 2.11], [8.36, 6.99, 4.72], [6.33, 10.26, 3.44], [5.7, 5.73, 4.0], [1.9, 10.28, 1.3], [6.09, 2.18, 4.69], [6.45, 3.24, 9.94], [8.54, 1.76, 3.76], [3.01, 7.14, 1.45], [2.3, 2.97, 7.21], [9.84, 3.56, 5.96], [2.15, 9.94, 7.16], [6.08, 6.62, 6.68], [0.23, 5.8, 0.14], [8.64, 3.71, 1.18], [9.99, 1.28, 0.7], [0.53, 7.96, 1.09], [0.58, 4.87, 8.34], [4.8, 4.2, 5.68], [7.74, 4.29, 5.0], [7.28, 8.45, 7.86], [6.4, 7.93, 2.04], [2.93, 8.78, 9.6], [0.58, 3.45, 10.21], [4.67, 2.03, 7.22]]}}, "density": {"method": "The volume that VASP's r²SCAN+rVV10 gave after the learned potential's quench.", "known_error": "It was 4% from the measured density (root mean square) in 45 oxide glasses and dense films.", "g_per_cm3": 3.25}, "thermal_conductivity": {"method": "Calculated by the harmonic theory of Allen and Feldman, in r²SCAN+rVV10 without spin, by our plane-wave PAW DFT code. That relaxed the cell's atoms again at its volume, to 0.003 eV/Å, and found its force constants by perturbation theory, at 500 eV and Γ. They were interpolated to 4×4×4 wavevectors, with the long-ranged forces of the Born charges. A mode's diffusivity sums its couplings to the others by the heat flux, and we gave that sum's delta function a Gaussian's standard deviation of 1.5 meV, which is four spacings of the lower half of the modes. The modes have Bose–Einstein statistics, and the structure is frozen at every temperature. Anharmonicity, the long free paths of sound waves, any electrons' heat and a film's interfaces are left out.", "known_error": "It usually reads low, and it failed its check on films. For about 55 bulk oxide glasses at room temperature, it gave a median 0.8 of the measured value, and 0.65 to 1.1 for eight in ten. About a quarter of those were measured as diffusivities, which we multiplied by our own heat capacities. For 19 oxide and nitride films the median was 0.8 too, but that range was 0.5 to 1.6, and it predicted the changes between one laboratory's films no better than assuming none. In–Zn and In–Ga–Zn oxides read 0.45 to 0.75, and no oxide of Hf or Zr could be checked. Other temperatures are nearly unchecked, and the cold values can be much lower still, as Si₃N₄'s was at 100 K.", "at_300_k_w_per_m_k": 1.21, "along_x_y_and_z_at_300_k_w_per_m_k": [1.07, 1.43, 1.12], "by_temperature_w_per_m_k": {"100 K": 0.488, "150 K": 0.749, "200 K": 0.949, "250 K": 1.1, "300 K": 1.21, "400 K": 1.35, "500 K": 1.43, "600 K": 1.48}}, "dielectric_response": {"method": "Perturbation theory in r²SCAN+rVV10 by our DFT code, on a shifted 2×2×2 mesh, with the ions' part from the harmonic modes at Γ. One soft mode can dominate that part in a cell.", "known_error": "These weren't themselves checked against measurements. In 356 oxide cells both constants were a median 2% above those of a method in VASP, whose static constant erred by about 25% against measured oxides. That one was 1.6 to 1.8 times too high for five of nine films with much La or Zr, and only 0.4 to 0.6 of the four highest measured constants, those of Nb₂O₅, SrTa₂O₆, LaLuO₃ and a bismuth borate.", "electronic_dielectric_constant": 2.77, "static_dielectric_constant": 7.97, "mean_born_charges_e": {"Al": 2.78, "B": 2.16, "Ge": 3.34, "O": -1.78}}, "run_times": ["r²SCAN+rVV10 relaxation, perturbation theory with a field and Allen–Feldman sums in our DFT code (100 atoms): 356 s on 16 vCPUs (AMD EPYC)."]}